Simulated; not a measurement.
{"formula": "Ba2InIrO6", "space_group": "Fm-3m", "property": "surface energy and work function", "of": {"face": "(1 1 1)", "terminations": ["BaO3, with Ir at 1.15 Å beneath it as cut", "In, with BaO3 at 1.22 Å beneath it as cut"]}, "method": {"name": "r²SCAN on a slab", "program": "dft", "known_error": "In our r²SCAN tests on four faces of Fe and Ni, work functions were 0.25 to 1.0 eV too low, and Fe's mean surface energy matched measurement; other magnets' are untested."}, "notes": ["The slab was started in the crystal's magnetic order, and no other was tried at the face.", "The surface stress is rough: in our test on one face of a metal, it went from 0.8 to 1.9 N/m with the mesh and the thickness.", "The moments are sizes, for each element's outermost atoms, however deep those lie. Each is within a sphere whose radius is about 0.4 of its atom's shortest bond, so a change in that bond at the face changes the value by that alone.", "The cut breaks 20.5 Ba–O (2.91 Å) and 10.2 In–O (2.14 Å) bonds per nm², for the two new faces together.", "The slab's two sides differ, so its energy and stress are their means, and any pair of numbers is in the order of the terminations.", "The slab is bare and stoichiometric. A learned potential (PET-OMat) chose its cut and starting positions, from which r²SCAN relaxed it, with its middle held. A reconstruction may have been missed, and no other thickness was tried.", "The values leave out spin–orbit coupling.", "The remaining notes are on the crystal's structure and ground state.", "Without a U, r²SCAN can turn an insulating oxide or halide with moments into a metal.", "The magnetic orders were compared without spin–orbit coupling, which is strong on Ir, and can change which is lowest.", "r²SCAN can give a metal moments that are too large, or that the real one lacks, and can choose the wrong order."], "caution": "The crystal's structure or ground state is in some doubt; see the notes after the results.", "structure": {"cell": {"a": 8.226}, "sites": [["Ba", "8c", 0.25, 0.25, 0.25], ["In", "4a", 0, 0, 0], ["Ir", "4b", 0.5, 0.5, 0.5], ["O", "24e", 0.2601, 0, 0]], "relaxed_in": "r²SCAN", "starting_structure": "a calculated one from the Alexandria database", "slab": {"atoms": 30, "thickness_A": 14.2, "surface_cell": {"a": 5.82, "b": 5.82, "gamma": 120.0}}}, "values": {"mean_surface_energy_J_per_m2": 1.05, "work_function_eV": [4.22, 4.55], "mean_tensile_surface_stress_averaged_over_directions_N_per_m": 1.0, "outer_atoms_move_out_from_slab_middle_A": [{"Ba": -0.03, "O": -0.09}, {"In": 0.19}], "moment_within_spheres_of_topmost_atoms_μB": [{"Ir": 0.99}, {"Ir": 0.94}], "their_moment_within_spheres_in_the_crystal_μB": [{"Ir": 0.82}, {"Ir": 0.82}]}, "ground_state": {"method": "r²SCAN", "program": "dft", "energy_above_hull_meV_per_atom": 0, "magnetic_order": "ferromagnetic", "kind_of_order_is_decided_in_this_method": false}, "notes_on_the_results": {"notes": ["Another cut of this face gives 0.97 J/m².", "The remaining notes are on the crystal's structure and ground state.", "Learned potentials relaxed some other structures of this formula and put them higher, and DFT didn't calculate them, so one may still be lower.", "The magnetic order is undecided, since the lowest states are too close to rank with confidence.", "The Ir ions lie on a symmetry axis and, by a rough count from the net moment, may have their d level partly filled. Uniform strains that split it led to no clearly lower state, but no run started from a Jahn–Teller distortion that alternates from ion to ion. So r²SCAN could have missed a gap that needs such a distortion, or an order of the orbitals or charges.", "Spin–orbit coupling takes the ground state's density of states at the Fermi level from 0.41 to 0.22 per eV per atom.", "By the formula's charges, its Ir has four 5d electrons, and in an octahedron spin–orbit coupling usually leaves such an ion with no moment (J = 0). So the real crystal may well have no moments on Ir, and no order of them. In our tests K₂OsBr₆ and Ba₂YIrO₆ kept their moments even with the coupling, though both are really non-magnetic (Warzanowski et al., doi:10.1103/PhysRevB.108.125120, 2023; and Hammerath et al., arXiv:1707.06027, 2017)."]}, "run_times": {"this_property": ["The learned potential PET-OMat, first guess at the structure, which DFT may not use (10 atoms): 13 s on 4 vCPUs (Intel Xeon).", "The learned potential PET-OMat, screening and relaxations of candidate slabs, 3 runs (at most 96 atoms): from 63 s (1 face) to 6.9 min (8 faces) on 16 vCPUs (AMD EPYC), summing to 9.4 min.", "r²SCAN relaxation in a fixed cell, 4 runs (spin-polarised, cell with vacuum): from 57 s (30 atoms, 49 k-points, 5 steps) to 9.1 min (60 atoms, 28 k-points, 6 steps) on 16 vCPUs (Intel Xeon), summing to 14 min.", "r²SCAN single point, 8 runs (spin-polarised): from 65 s (10 atoms, 1,600 k-points) to 4.5 min (60 atoms, 60 k-points, cell with vacuum) on 16 vCPUs (Intel Xeon), summing to 19 min.", "Together these used 11 vCPU-hours.", "These runs were for 4 cuts of its faces together."]}}